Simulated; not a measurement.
{"formula": "LaY2", "space_group": "C2/m", "property": "electric field gradients and quadrupole couplings", "method": {"name": "r²SCAN", "program": "dft", "known_error": "In our tests on 74 crystals, none a known magnet or with a U, 83 quadrupole couplings lay typically 10% from the measured ones, but small ones can be far off, and in four salts with nearly degenerate d orbitals Fe's Mössbauer splittings were mostly 1.6 to 3 times too large."}, "notes": ["The gradients are for atoms at rest. Vzz is the tensor's principal value of largest size. A coupling is the size of eQVzz/h, for the isotope's tabulated quadrupole moment Q (Stone, IAEA, INDC(NDS)-0833, 2021). A site's number counts its element's sites in the structure's order.", "The gradients are those of the magnetic state, whose order, uneven filling of the orbitals or slight distortion can give a site a gradient or an asymmetry that the structure's symmetry forbids. Where it makes a site's atoms differ, the largest is given. An NQR line leaves out the hyperfine field of that order, which would split it.", "The remaining notes are on the crystal's structure and ground state.", "r²SCAN can give a metal moments that are too large, or that the real one lacks, and can choose the wrong order."], "caution": "Some of these results are doubtful; see the notes after them.", "values": {"sites": {"La": {"Vzz_1e21_V_per_m2": -6.73, "asymmetry": 0.29, "Vzz_axis": "at 66° to its shortest bond (to La)", "isotope": "139La", "quadrupole_coupling_size_MHz": 33.5, "highest_NQR_line_MHz": 7.13}, "Y1": {"Vzz_1e21_V_per_m2": 4.88, "asymmetry": 0.05}, "Y2": {"Vzz_1e21_V_per_m2": 0.39, "asymmetry": 0.14}}}, "structure": {"cell": {"a": 13.443, "b": 3.709, "c": 8.767, "beta": 103.04}, "sites": [["La", "4i", 0.0197, 0, 0.3054], ["Y", "4i", 0.2953, 0, 0.3578], ["Y", "4i", 0.3604, 0, 0.9725]], "relaxed_in": "r²SCAN", "starting_structure": "a calculated one from the Alexandria database"}, "ground_state": {"method": "r²SCAN", "program": "dft", "energy_above_hull_meV_per_atom": 25, "magnetic_order": "antiferromagnetic"}, "notes_on_the_results": {"notes": ["At Y1 and Y2, a coarser mesh of k-points may change the gradient by up to a quarter, or by 0.04 × 10²¹ V/m² where it is small."]}, "run_times": {"this_property": ["r²SCAN single point with electric field gradients, 2 runs (12 atoms, spin-polarised): 56 s (210 k-points) and 90 s (432 k-points) on 16 vCPUs (AMD EPYC)."]}}